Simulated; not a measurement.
{"series": "Capture at the levels of Y_Ge in rutile GeO₂", "what_changes": "the charge", "about": "These values are gathered from the members' own records, and the series may have further members that aren't given here. A pair of members is compared in the methods that have both. The methods disagree on it if two put it in opposite orders, each by more than any stated margin, and it's otherwise too close to tell if one is within that margin. Signs are counted likewise. A percentage is null where the mean size is within the margin. Agreement between methods doesn't show that they're right.", "quantities": [{"quantity": "the level above the valence band, in eV", "methods_and_checks": ["DFT, in supercells of 120 to 224 sites, with the screened hybrid HSE06, r²SCAN with 1/ε∞ of exact exchange (DD-r²SCAN), the middle-range hybrid HISS and plain r²SCAN. Each has its own band edges and its own curves, along the line between the two charges' minima. A small v is a vacancy. HSE06's levels passed their lab check, missing 55 measured ones, mostly in Si, Ge and GaN, by 0.13 eV on average (10% of the gap), while HISS's and r²SCAN's failed it. HSE06's differences within a host missed by 0.14 eV, nearly their own mean size, its only three in oxides were about 0.4 eV too shallow, and no gate oxide or silicon nitride was checked."], "members": [{"member": "(+1/0)", "note": "Its own record has further notes.", "HSE06": 0.12, "DD-r²SCAN": 0.8, "HISS": 0.73}, {"member": "(0/-1)", "HSE06": 0.34, "HISS": 0.92}]}, {"quantity": "the mean of the two charges' relaxation energies, in eV", "methods_and_checks": ["DFT, in supercells of 120 to 224 sites, with the screened hybrid HSE06, r²SCAN with 1/ε∞ of exact exchange (DD-r²SCAN), the middle-range hybrid HISS and plain r²SCAN. Each has its own band edges and its own curves, along the line between the two charges' minima. A small v is a vacancy. These missed their lab check: 20 in HSE06, mostly in GaN, were too large by 0.17 eV on average (53% of their mean), as an offset and not a factor, though changes within a host were good to 28%."], "members": [{"member": "(+1/0)", "note": "Its own record has further notes. HSE06's, DD-r²SCAN's and HISS's rest on an extended curve.", "HSE06": 1.15, "DD-r²SCAN": 1.38, "HISS": 1.53}, {"member": "(0/-1)", "note": "HSE06's, DD-r²SCAN's and HISS's rest on an extended curve.", "HSE06": 1.15, "DD-r²SCAN": 1.42, "HISS": 1.5}], "agreement": {"margin": 0.03, "all methods": {"on_each_member's_sign": {"agree": 2, "disagree": 0}, "on_each_pair's_order": {"agree": 0, "disagree": 0}}, "DD-r²SCAN against HSE06": {"on_each_member's_sign": {"agree": 2, "disagree": 0}, "on_each_pair's_order": {"agree": 0, "disagree": 0}, "mean_difference": 0.25, "mean_absolute_difference_as_percent_of_the_mean_size": 21.7, "mean_absolute_difference_in_changes_between_members_as_percent_of_their_mean_size": null}, "HISS against HSE06": {"on_each_member's_sign": {"agree": 2, "disagree": 0}, "on_each_pair's_order": {"agree": 0, "disagree": 0}, "mean_difference": 0.365, "mean_absolute_difference_as_percent_of_the_mean_size": 31.7, "mean_absolute_difference_in_changes_between_members_as_percent_of_their_mean_size": null}}}, {"quantity": "the classical barrier to capturing an electron, in eV, where the level is in the gap and the curves give one under 2.5", "methods_and_checks": ["DFT, in supercells of 120 to 224 sites, with the screened hybrid HSE06, r²SCAN with 1/ε∞ of exact exchange (DD-r²SCAN), the middle-range hybrid HISS and plain r²SCAN. Each has its own band edges and its own curves, along the line between the two charges' minima. A small v is a vacancy. These missed their lab check: half of 16 in HSE06 were 0.12 to 2.3 eV where the measured activation energy is under 0.09, so a high one doesn't show that the real capture is slow."], "members": [{"member": "(+1/0)", "note": "Its own record has further notes. HSE06's, DD-r²SCAN's and HISS's rest on an extended curve."}, {"member": "(0/-1)"}]}, {"quantity": "the classical barrier to capturing a hole, in eV, where the level is in the gap and the curves give one under 2.5", "methods_and_checks": ["DFT, in supercells of 120 to 224 sites, with the screened hybrid HSE06, r²SCAN with 1/ε∞ of exact exchange (DD-r²SCAN), the middle-range hybrid HISS and plain r²SCAN. Each has its own band edges and its own curves, along the line between the two charges' minima. A small v is a vacancy. These missed their lab check: half of 16 in HSE06 were 0.12 to 2.3 eV where the measured activation energy is under 0.09, so a high one doesn't show that the real capture is slow."], "members": [{"member": "(+1/0)", "note": "Its own record has further notes. HSE06's and DD-r²SCAN's rest on an extended curve.", "DD-r²SCAN": 0.05}, {"member": "(0/-1)", "note": "HSE06's, DD-r²SCAN's and HISS's rest on an extended curve.", "DD-r²SCAN": 0.02, "HISS": 0.05}]}]}